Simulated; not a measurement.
{"material": "amorphous Hf₇₁Ta₂₉ oxide", "nominal_atomic_percent": {"Hf": 22.58, "O": 68.2, "Ta": 9.22}, "how_its_cells_were_made": "The learned potential PET-MAD-S 1.6 cooled 6 melts of about 101 atoms (starting temperature 4300 to 4500 K) at 94 to 99 K/ps, with its pressure corrected to DFT's, to 45% of their starting temperature, and then to 300 K in a few ps. VASP, in r²SCAN+rVV10 without spin, then relaxed each glass's atoms and volume at 0 K. Springs kept the hot anions from pairing. So fast a quench leaves more disorder than a real glass has, and the composition may really crystallise or unmix.", "cell": "Number 6 of 6. One cell's values scatter about the glass's.", "atoms_in_the_cell": {"Hf": 22, "O": 69, "Ta": 10}, "structure": {"method": "A learned potential's quench, last relaxed in r²SCAN+rVV10 by our DFT code.", "cubic_cell_side_angstrom": 10.583, "positions_angstrom": {"Hf": [[9.63, 1.67, 1.19], [1.04, 6.15, 1.59], [6.74, 1.8, 7.81], [10.04, 3.72, 9.42], [0.69, 9.09, 3.2], [6.64, 1.9, 2.69], [9.21, 6.77, 8.35], [3.69, 6.65, 3.84], [2.23, 1.07, 2.08], [8.79, 10.14, 6.62], [4.7, 2.02, 0.01], [7.23, 7.16, 5.72], [4.66, 9.63, 2.46], [3.27, 10.12, 9.13], [5.17, 9.9, 5.65], [5.4, 4.28, 5.3], [9.92, 1.39, 4.55], [6.8, 10.05, 10.2], [2.0, 10.55, 5.83], [1.4, 3.83, 4.25], [2.72, 4.68, 9.68], [7.88, 9.54, 3.45]], "O": [[1.65, 2.31, 5.68], [8.58, 8.17, 7.11], [3.94, 8.14, 9.01], [4.79, 8.4, 4.16], [4.74, 9.39, 0.31], [7.5, 5.11, 4.87], [5.81, 3.4, 1.4], [9.36, 8.83, 2.05], [8.17, 1.18, 5.66], [2.66, 5.27, 2.45], [2.88, 6.45, 0.14], [9.58, 6.51, 5.01], [2.61, 0.88, 7.69], [7.72, 0.06, 8.32], [0.46, 7.26, 7.54], [7.7, 5.86, 7.22], [8.51, 0.94, 2.89], [0.48, 0.06, 1.46], [0.04, 4.87, 3.11], [1.26, 9.58, 9.38], [6.11, 0.1, 3.61], [9.59, 9.77, 4.44], [6.28, 3.09, 9.43], [2.66, 9.7, 2.45], [0.29, 2.18, 10.33], [5.2, 5.39, 3.21], [4.4, 1.18, 1.97], [2.73, 2.69, 3.17], [5.56, 0.96, 6.57], [9.92, 4.96, 7.68], [4.36, 7.54, 1.94], [3.68, 2.95, 9.01], [1.24, 5.11, 5.74], [8.94, 10.52, 0.04], [6.88, 9.13, 1.68], [9.32, 7.87, 10.14], [5.37, 2.87, 3.87], [5.24, 6.25, 5.77], [1.14, 8.81, 5.28], [7.24, 9.24, 5.35], [6.62, 1.08, 0.77], [6.77, 7.83, 10.26], [6.79, 3.43, 6.56], [0.22, 2.3, 2.76], [1.0, 8.12, 1.16], [1.51, 7.19, 3.5], [5.44, 5.6, 10.32], [3.43, 3.6, 0.75], [9.57, 6.37, 1.73], [3.63, 0.17, 4.73], [5.77, 8.21, 6.98], [3.45, 9.28, 6.93], [3.59, 5.75, 8.15], [8.39, 5.34, 9.7], [3.42, 4.58, 4.54], [7.71, 7.36, 3.43], [2.91, 0.86, 0.03], [4.18, 3.37, 6.57], [9.78, 3.4, 5.2], [8.57, 3.2, 0.34], [1.15, 0.4, 3.94], [5.27, 0.56, 9.16], [7.33, 5.7, 1.61], [8.09, 3.54, 2.93], [2.85, 7.03, 5.74], [0.75, 5.0, 10.48], [1.41, 3.77, 8.33], [10.57, 0.44, 6.43], [8.73, 2.82, 7.97]], "Ta": [[0.75, 6.91, 5.73], [4.59, 7.31, 0.09], [8.02, 7.51, 1.23], [10.54, 9.33, 0.09], [2.65, 2.74, 7.32], [6.98, 4.43, 0.02], [4.07, 7.29, 7.16], [4.13, 3.91, 2.58], [8.71, 5.28, 3.25], [8.61, 4.16, 6.53]]}}, "density": {"method": "The volume that VASP's r²SCAN+rVV10 gave after the learned potential's quench.", "known_error": "It was 4% from the measured density (root mean square) in 45 oxide glasses and dense films.", "g_per_cm3": 9.58}, "thermal_conductivity": {"method": "Calculated by the harmonic theory of Allen and Feldman, in r²SCAN+rVV10 without spin, by our plane-wave PAW DFT code. That relaxed the cell's atoms again at its volume, to 0.003 eV/Å, and found its force constants by perturbation theory, at 500 eV and Γ. They were interpolated to 4×4×4 wavevectors, with the long-ranged forces of the Born charges. A mode's diffusivity sums its couplings to the others by the heat flux, and we gave that sum's delta function a Gaussian's standard deviation of 1.2 meV, which is four spacings of the lower half of the modes. The modes have Bose–Einstein statistics, and the structure is frozen at every temperature. Anharmonicity, the long free paths of sound waves, any electrons' heat and a film's interfaces are left out.", "known_error": "It usually reads low, and it failed its check on films. For about 55 bulk oxide glasses at room temperature, it gave a median 0.8 of the measured value, and 0.65 to 1.1 for eight in ten. About a quarter of those were measured as diffusivities, which we multiplied by our own heat capacities. For 19 oxide and nitride films the median was 0.8 too, but that range was 0.5 to 1.6, and it predicted the changes between one laboratory's films no better than assuming none. In–Zn and In–Ga–Zn oxides read 0.45 to 0.75, and no oxide of Hf or Zr could be checked. Other temperatures are nearly unchecked, and the cold values can be much lower still, as Si₃N₄'s was at 100 K.", "cautions": ["Some of these results are doubtful; see the notes after them."], "at_300_k_w_per_m_k": 0.879, "along_x_y_and_z_at_300_k_w_per_m_k": [0.845, 0.963, 0.829], "by_temperature_w_per_m_k": {"100 K": 0.425, "150 K": 0.59, "200 K": 0.717, "250 K": 0.811, "300 K": 0.879, "400 K": 0.966, "500 K": 1.01, "600 K": 1.04}, "notes_on_the_results": {"cautions": ["In this cell, some interpolated modes away from Γ are imaginary, and are left out."]}}, "dielectric_response": {"method": "Perturbation theory in r²SCAN+rVV10 by our DFT code, on a shifted 2×2×2 mesh, with the ions' part from the harmonic modes at Γ. One soft mode can dominate that part in a cell.", "known_error": "These weren't themselves checked against measurements. In 356 oxide cells both constants were a median 2% above those of a method in VASP, whose static constant erred by about 25% against measured oxides. That one was 1.6 to 1.8 times too high for five of nine films with much La or Zr, and only 0.4 to 0.6 of the four highest measured constants, those of Nb₂O₅, SrTa₂O₆, LaLuO₃ and a bismuth borate.", "electronic_dielectric_constant": 4.71, "static_dielectric_constant": 22.0, "mean_born_charges_e": {"Hf": 5.16, "O": -2.51, "Ta": 5.94}}, "run_times": ["r²SCAN+rVV10 relaxation, perturbation theory with a field and Allen–Feldman sums in our DFT code (101 atoms): 754 s on 16 vCPUs (AMD EPYC)."]}